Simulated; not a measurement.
{"formula": "La2SeS2", "space_group": "P-3m1", "property": "effective masses", "method": {"name": "r²SCAN+rVV10 without spin–orbit coupling or phonons, as the bare bands' conductivity masses, averaged over each edge's carriers at 300 K", "program": "The DFT code and BoltzTraP2 26.3.1", "known_error": "In our tests against HSE06 with spin–orbit coupling, r²SCAN's mean masses were 8% off for the electrons of 12 semiconductors and 13% off for the holes of nine, which were mostly too light."}, "notes": ["A carrier's mass is the harmonic mean over directions.", "The distance to the next band is the least at one k-point, among the states within 0.1 eV of the edge.", "The remaining notes are on the crystal's structure and ground state.", "The gap in r²SCAN+rVV10 is typically 20 to 30% too narrow, by our tests."], "caution": "The crystal's structure or ground state is in some doubt; see the notes after the results.", "structure": {"cell": {"a": 4.666, "c": 7.375}, "sites": [["La", "2d", "1/3", "2/3", 0.2494], ["Se", "1a", 0, 0, 0], ["S", "2d", "1/3", "2/3", 0.6429]], "relaxed_in": "r²SCAN+rVV10", "starting_structure": "a calculated one, made by putting other elements into a structure from the Materials Project or the Crystallography Open Database and relaxing it with the learned potential PET-OMat"}, "values": {"electron_mass_mₑ": 0.78, "electron_masses_by_direction_mₑ": {"in the ab plane": 0.72, "along c": 0.96}, "electron_density_of_states_mass_mₑ": 1.2, "effective_density_of_conduction_states_at_300_K_per_cm3": 3.3e+19, "conduction_bottom_at": "K", "distance_to_the_next_conduction_band_eV": 0.62, "hole_mass_mₑ": 0.64, "hole_masses_by_direction_mₑ": {"in the ab plane": 0.75, "along c": 0.5}, "hole_density_of_states_mass_mₑ": 0.6, "effective_density_of_valence_states_at_300_K_per_cm3": 1.2e+19, "valence_top_at": "Γ", "distance_to_the_next_valence_band_eV": 0.49}, "ground_state": {"method": "r²SCAN+rVV10", "program": "dft", "energy_above_hull_meV_per_atom": 34, "magnetic_order": "none"}, "notes_on_the_results": {"notes": ["The remaining notes are on the crystal's structure and ground state.", "The crystal lies 34 meV per atom above another structure of this formula, one from our own calculations in space group Pnma."]}, "run_times": {"this_property": ["r²SCAN+rVV10 single point with band energies (5 atoms, 75 k-points, bands at 54 k-points): 9 s on 4 vCPUs (AMD EPYC).", "r²SCAN+rVV10 single point with band energies, 4 runs (5 atoms, 75 k-points): from 7 s (bands at 287 k-points) to 8 s (bands at 320 k-points) on 16 vCPUs (AMD EPYC), summing to 30 s.", "BoltzTraP2, band interpolation and Boltzmann transport (5 atoms, 5 bands, 559 irreducible k-points): 10 s on 4 vCPUs (AMD EPYC).", "Together these used 9.3 vCPU-minutes."]}}